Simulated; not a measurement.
{"formula": "MgAu6Zn2", "space_group": "P-3m1", "property": "plasma frequency and Fermi velocity", "method": {"name": "r²SCAN", "program": "The DFT code and BoltzTraP2 26.3.1", "known_error": "In our tests on 28 metals, its plasma frequencies missed the measured ones by 13% in the median and were mostly too high, most of all in the magnets Fe and FeSn, at 1.7 and 2.6 times the measured."}, "notes": ["BoltzTraP2 interpolated the bands from 429 irreducible k-points. The sums over the Fermi surface are at 300 K, without spin–orbit coupling. The plasma frequency is Drude's, unscreened. All electrons are taken to have one mean free path λ, which isn't calculated. Correlations that make electrons heavier are left out."], "structure": {"cell": {"a": 4.544, "c": 8.403}, "sites": [["Mg", "1a", 0, 0, 0], ["Au", "2c", 0, 0, 0.3174], ["Au", "2d", "1/3", "2/3", 0.1021], ["Au", "2d", "1/3", "2/3", 0.4476], ["Zn", "2d", "1/3", "2/3", 0.7744]], "relaxed_in": "r²SCAN", "starting_structure": "a calculated one from the Alexandria database"}, "values": {"plasma_frequency_eV": 7.94, "rms_fermi_velocity_1e5_m_per_s": 12.5, "resistivity_times_mean_free_path_1e-16_ohm_m2": 9.93, "lowest_plasma_frequency_eV": 7.38, "highest_plasma_frequency_eV": 8.2, "resistivity_times_mean_free_path_along_best_axis_1e-16_ohm_m2": 9.36, "resistivity_times_mean_free_path_along_worst_axis_1e-16_ohm_m2": 11.3}, "ground_state": {"method": "r²SCAN", "program": "dft", "energy_above_hull_meV_per_atom": 59, "magnetic_order": "none"}, "notes_on_the_results": {"notes": ["The plasma frequency is 8.20 eV in the ab plane and 7.38 along c, with a root mean square of 7.94. On their own k-mesh, these sums have 0.26 states per eV and atom at the Fermi level.", "The resistivity times λ is 9.36 × 10⁻¹⁶ Ω m² in the ab plane and 11.3 along c, with a harmonic mean of 9.93."]}, "run_times": {"this_property": ["r²SCAN single point with band energies (9 atoms, 375 k-points, bands at 69 k-points): 19 s on 4 vCPUs (AMD EPYC).", "r²SCAN single point with band energies, 4 runs (9 atoms, 375 k-points): from 11 s (bands at 192 k-points) to 17 s (bands at 320 k-points) on 16 vCPUs (AMD EPYC), summing to 51 s.", "BoltzTraP2, band interpolation and Boltzmann transport, 3 runs (9 atoms, 6 bands): from 9 s (69 irreducible k-points) to 14 s (429 irreducible k-points) on 4 vCPUs (AMD EPYC), summing to 34 s.", "Together these used 17 vCPU-minutes."]}}